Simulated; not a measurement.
{"formula": "Cu2CdGeTe3Se", "space_group": "Cm", "property": "band gap", "method": {"name": "HSE06, without phonons or spin–orbit coupling, but for the values that name the coupling", "program": "dft", "known_error": "In our tests on 80 compounds of Cu or Ag, HSE06 missed the measured gap by 0.35 eV on average, and was usually too narrow."}, "notes": ["The change that spin–orbit coupling makes to the gap is from HSE06 made self-consistent with it.", "Coordinates of k are in the reciprocal axes of the conventional cell."], "structure": {"cell": {"a": 8.552, "b": 8.569, "c": 7.205, "beta": 125.81}, "sites": [["Cu", "4b", 0, 0.2372, 0], ["Cd", "2a", 0.4833, 0, 0.4765], ["Ge", "2a", 0.006, 0, 0.4822], ["Te", "2a", 0.6273, 0, 0.2086], ["Te", "4b", 0.1343, 0.237, 0.7636], ["Se", "2a", 0.0978, 0, 0.2198]], "relaxed_in": "r²SCAN+rVV10", "starting_structure": "a calculated one from the Open Quantum Materials Database"}, "values": {"band_gap_eV": 0.65, "gap_type": "indirect", "valence_top_at": "Γ", "conduction_bottom_at": "zone-boundary point k = (1, 0, −0.5)", "least_direct_gap_eV": 0.71, "least_direct_gap_at": "Γ", "band_gap_with_spin_orbit_eV": 0.5, "least_direct_gap_with_spin_orbit_eV": 0.55}, "ground_state": {"method": "r²SCAN+rVV10", "program": "dft", "energy_above_hull_meV_per_atom": 25, "band_gap_eV": 0.11, "band_gap_with_spin_orbit_eV": 0.0, "magnetic_order": "none"}, "run_times": {"this_property": ["HSE06 single point with band energies, 4 runs (8 atoms): from 79 s (45 k-points, bands at 5 k-points) to 2.9 min (75 k-points, bands at 3 k-points) on 16 vCPUs (AMD EPYC), summing to 7.8 min.", "HSE06 single point, 2 runs (8 atoms): 40 s (45 k-points) and 88 s (75 k-points) on 16 vCPUs (AMD EPYC).", "HSE06+SOC single point with band energies, 2 runs (8 atoms, 45 k-points): 4.2 min (bands at 2 k-points) and 5.1 min (bands at 5 k-points) on 32 vCPUs (AMD EPYC).", "Together these used 7.6 vCPU-hours."]}}